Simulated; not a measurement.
{"formula": "NaTlTiO3", "space_group": "C2/c", "property": "spin–orbit splittings at the band edges", "method": {"name": "r²SCAN with spin–orbit coupling", "program": "dft", "known_error": "In our tests on 11 semiconductors with no atom heavier than tellurium, r²SCAN's split-off energies were typically 5% under the measured ones (in Carrier and Wei, arXiv:cond-mat/0403409), while its gaps are usually too narrow, and its spin splittings have had only one test against measurement (Sakano et al., arXiv:1205.3005)."}, "notes": ["The bands, and so the gap, were made self-consistent with spin–orbit coupling, with no atom moved.", "The crystal has an inversion, which with time reversal keeps every level twofold, so no band's spins are split.", "Coordinates of k are in the reciprocal axes of the conventional cell.", "The remaining notes are on the crystal's structure and ground state.", "In a wide-gap oxide of Ti, V, Nb, Ta, Mo or W, the gap in r²SCAN is typically 0 to 15% below the measured edge of absorption, by our tests.", "With spin–orbit coupling a gap in r²SCAN is usually too narrow, so it needn't be nearer the real one than the gap without."], "values": {"r²SCAN_gap_without_the_coupling_eV": 3.27, "r²SCAN_gap_with_the_coupling_eV": 3.1, "valence_top_at": "near k = (0.52, 0, −0.48)", "conduction_bottom_at": "near k = (0.51, 0.47, −0.41)", "valence_spin_splitting_meV": 0, "valence_spin_splitting_coefficient_α_eV_Å": 0, "conduction_spin_splitting_meV": 0, "conduction_spin_splitting_coefficient_α_eV_Å": 0}, "structure": {"cell": {"a": 5.847, "b": 11.033, "c": 5.493, "beta": 92.78}, "sites": [["Na", "4e", 0, 0.0759, 0.25], ["Tl", "4e", 0, 0.7609, 0.25], ["Ti", "4e", 0, 0.4481, 0.25], ["O", "4e", 0, 0.287, 0.25], ["O", "8f", 0.2139, 0.4906, 0.9979]], "relaxed_in": "r²SCAN", "starting_structure": "a calculated one, made by putting other elements into a structure from the Materials Project or the Crystallography Open Database and relaxing it with the learned potential PET-OMat"}, "ground_state": {"method": "r²SCAN", "program": "dft", "energy_above_hull_meV_per_atom": 19, "magnetic_order": "none"}, "notes_on_the_results": {"notes": ["Without the coupling, neither edge is a threefold level that lies clear of the other bands, so no split-off energy is given."]}, "run_times": {"this_property": ["r²SCAN+SOC single point with band energies (12 atoms, 48 k-points, with a search for the band edges over many further k-points): 18 s on 16 vCPUs (Intel Xeon)."]}}